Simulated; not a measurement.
{"formula": "C12H16BrNO3", "space_group": "P-1", "property": "spin–orbit splittings at the band edges", "method": {"name": "r²SCAN with spin–orbit coupling", "program": "dft", "known_error": "In our tests on 11 semiconductors with no atom heavier than tellurium, r²SCAN's split-off energies were typically 5% under the measured ones (in Carrier and Wei, arXiv:cond-mat/0403409), while its gaps are usually too narrow, and its spin splittings have had only one test against measurement (Sakano et al., arXiv:1205.3005)."}, "notes": ["The bands, and so the gap, were made self-consistent with spin–orbit coupling, with no atom moved.", "The crystal has an inversion, which with time reversal keeps every level twofold, so no band's spins are split.", "Coordinates of k are in the reciprocal axes of the conventional cell.", "The remaining notes are on the crystal's structure and ground state.", "In a crystal of molecules, the gap in r²SCAN+rVV10 was typically 35 to 45% narrower than by G₀W₀ in our tests."], "values": {"r²SCAN_gap_without_the_coupling_eV": 3.88, "r²SCAN_gap_with_the_coupling_eV": 3.87, "valence_top_at": "near k = (0.29, 0.25, −0.29)", "conduction_bottom_at": "Γ", "valence_spin_splitting_meV": 0, "valence_spin_splitting_coefficient_α_eV_Å": 0, "conduction_spin_splitting_meV": 0, "conduction_spin_splitting_coefficient_α_eV_Å": 0}, "structure": {"cell": {"a": 7.975, "b": 9.009, "c": 9.109, "alpha": 71.52, "beta": 86.9, "gamma": 72.32}, "sites": [["C", "2i", -0.0028, 0.2961, 0.489], ["C", "2i", 0.0598, 0.2252, 0.2397], ["C", "2i", 0.1364, 0.2324, 0.3853], ["C", "2i", 0.1976, 0.4938, 0.2618], ["C", "2i", 0.2628, 0.0672, 0.4737], ["C", "2i", 0.2844, 0.7495, 0.1748], ["C", "2i", 0.3067, 0.7823, 0.0008], ["C", "2i", 0.3759, 0.3383, 0.9309], ["C", "2i", 0.4282, 0.7884, 0.2458], ["C", "2i", 0.4143, 0.3554, 0.7632], ["C", "2i", 0.4932, 0.7271, 0.9601], ["C", "2i", 0.5085, 0.5009, 0.295], ["H", "2i", -0.014, 0.1362, 0.2736], ["H", "2i", 0.0288, 0.6562, 0.8266], ["H", "2i", 0.0589, 0.3008, 0.5907], ["H", "2i", 0.083, 0.7869, 0.4722], ["H", "2i", 0.0903, 0.5829, 0.5726], ["H", "2i", 0.1642, 0.1834, 0.1662], ["H", "2i", 0.1503, 0.81, 0.1981], ["H", "2i", 0.1936, -0.025, 0.5123], ["H", "2i", 0.2214, 0.7342, 0.9516], ["H", "2i", 0.2398, 0.3834, 0.9591], ["H", "2i", 0.3212, 0.0742, 0.5757], ["H", "2i", 0.2968, 0.3776, 0.6942], ["H", "2i", 0.3677, 0.0278, 0.4001], ["H", "2i", 0.4025, 0.7825, 0.3659], ["H", "2i", 0.4439, 0.9071, 0.1796], ["H", "2i", 0.482, 0.2597, 0.1609], ["O", "2i", 0.0518, 0.5698, 0.2003], ["O", "2i", 0.2556, 0.3373, 0.346], ["O", "2i", 0.4136, 0.6419, 0.6415], ["N", "2i", 0.3279, 0.5704, 0.2516], ["Br", "2i", 0.2083, 0.025, 0.8979]], "relaxed_in": "r²SCAN+rVV10", "starting_structure": "a measured one from the Crystallography Open Database"}, "ground_state": {"method": "r²SCAN+rVV10", "program": "dft", "energy_above_hull_meV_per_atom": 197, "magnetic_order": "none"}, "notes_on_the_results": {"notes": ["Without the coupling, neither edge is a threefold level that lies clear of the other bands, so no split-off energy is given.", "The remaining notes are on the crystal's structure and ground state.", "Its volume ends 6% smaller than in the measured structure from which it began. The calculation leaves out thermal and zero-point expansion."]}, "run_times": {"this_property": ["r²SCAN single point, 2 runs (66 atoms): 11 s (18 k-points) and 11 s (80 k-points) on 16 vCPUs.", "r²SCAN single point with band energies, 2 runs (66 atoms, 18 k-points): 10 s (bands at 29 k-points) and 21 s (bands at 77 k-points) on 16 vCPUs (AMD EPYC).", "r²SCAN+SOC single point with band energies (66 atoms, 18 k-points, with a search for the band edges over many further k-points): 15 s on 16 vCPUs (AMD EPYC).", "Together these used 18 vCPU-minutes."]}}